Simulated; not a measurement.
{"formula": "Cu5Sn2Te7", "space_group": "C2", "property": "surface energy and work function", "of": {"face": "(1 0 0)", "terminations": ["Te, with Te at 0.67 Å beneath it as cut", "Cu, with CuTe at 0.90 Å beneath it as cut"]}, "method": {"name": "r²SCAN+rVV10 on a slab", "program": "dft", "known_error": "In our r²SCAN tests, work functions were 0.2 eV too low on average and up to 0.7 (37 faces of 16 crystals), and five elements' mean surface energies within 21% of measurement; compounds' are untested."}, "notes": ["The surface stress is rough: in our test on one face of a metal, it went from 0.8 to 1.9 N/m with the mesh and the thickness.", "The cut breaks 8.7 Cu–Te (2.55 Å) and 1.7 Sn–Te (2.79 Å) bonds per nm², for the two new faces together.", "The slab's two sides differ, so its energy and stress are their means, and any pair of numbers is in the order of the terminations.", "The slab is bare and stoichiometric. A learned potential (PET-OMat) chose its cut and starting positions, from which r²SCAN+rVV10 relaxed it, with its middle held. A reconstruction may have been missed, and no other thickness was tried.", "The values leave out spin–orbit coupling."], "caution": "Some of these results are doubtful; see the notes after them.", "structure": {"cell": {"a": 13.514, "b": 6.038, "c": 9.554, "beta": 98.12}, "sites": [["Cu", "2a", 0, 0, 0], ["Cu", "4c", 0.1458, 0.0044, 0.4257], ["Cu", "4c", 0.2145, 0.5006, 0.1419], ["Sn", "4c", 0.0739, 0.4892, 0.7233], ["Te", "2b", 0, 0.7851, 0.5], ["Te", "4c", 0.0832, 0.2317, 0.2074], ["Te", "4c", 0.1482, 0.7694, 0.9451], ["Te", "4c", 0.2249, 0.2293, 0.6378]], "relaxed_in": "r²SCAN+rVV10", "starting_structure": "a calculated one from the Materials Project", "slab": {"atoms": 28, "thickness_A": 13.4, "surface_cell": {"a": 6.04, "b": 9.55, "gamma": 90.0}}}, "values": {"mean_surface_energy_J_per_m2": 0.6, "work_function_eV": [5.15, 4.92], "mean_tensile_surface_stress_averaged_over_directions_N_per_m": 0.9, "outer_atoms_move_out_from_slab_middle_A": [{"Te": -0.12}, {"Cu": -2.33}]}, "ground_state": {"method": "r²SCAN+rVV10", "program": "dft", "energy_above_hull_meV_per_atom": 0, "magnetic_order": "none"}, "notes_on_the_results": {"notes": ["Relaxing forms new Cu–Cu bonds of 2.49 Å.", "It moves Cu atoms by up to 2.4 Å, so the values are of a face that has rearranged, and may no longer end as it was cut.", "Another cut of this face gives 0.61 J/m²."]}, "run_times": {"this_property": ["The learned potential PET-OMat, first guess at the structure, which DFT may not use (14 atoms): 19 s on 4 vCPUs (Intel Xeon).", "The learned potential PET-OMat, screening and relaxations of candidate slabs, 3 runs (at most 112 atoms): from 1.7 min (1 face) to 13 min (19 faces) on 16 vCPUs (AMD EPYC), summing to 17 min.", "r²SCAN+rVV10 relaxation in a fixed cell (42 atoms, 15 k-points, cell with vacuum, 5 steps): 1.9 min on 16 vCPUs (AMD EPYC).", "r²SCAN+rVV10 single point (42 atoms, 32 k-points, cell with vacuum): 7 s on one H100 GPU.", "r²SCAN+rVV10 single point (14 atoms, 608 k-points): 7.6 min on 4 vCPUs (Intel Xeon Platinum 8375C).", "r²SCAN+rVV10 relaxation in a fixed cell, 4 runs (cell with vacuum): from 75 s (28 atoms, 24 k-points, 6 steps) to 2.2 min (56 atoms, 18 k-points, 5 steps) on 16 vCPUs (AMD EPYC), summing to 6.3 min.", "r²SCAN+rVV10 single point, 7 runs: from 36 s (28 atoms, 54 k-points, cell with vacuum) to 2.3 min (56 atoms, 36 k-points, cell with vacuum) on 16 vCPUs (AMD EPYC), summing to 11 min.", "Together these used 10 vCPU-hours and 7 s of an H100.", "These runs were for 5 cuts of its faces together."]}}